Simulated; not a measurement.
{"formula": "CaMnRhSi2", "space_group": "I-4m2", "property": "magnetocrystalline anisotropy and orbital moments", "method": {"name": "r²SCAN with spin–orbit coupling, in the projected form, by second variation, summed by tetrahedra", "program": "dft", "known_error": "On 20 ferromagnetic metals in our tests, given their measured structures and orders, it had the measured easy direction for 16 and the anisotropy constant within a factor of two for 10, but another order can reverse its sign. r²SCAN has no unique form for spins that can tilt. On 60 random magnets with small cells, in the DFT code but with smearing, older PAW data and coarser k-meshes, the spin–orbit part in its multicollinear form, which we trust less, differed from the projected form's by a median of 21%, and had the other sign for 6. In the projected form, second variation came within 10% of self-consistent runs for 56 of the 58 of those that had both."}, "notes": ["The anisotropy field is 2K/M, the magnetic hardness is √(K/μ₀M²), and the bound on the energy product is for a coercivity as large as that field.", "The anisotropy is for 0 K, and includes the dipolar energy. We haven't tested the orbital moments against measurements.", "The remaining notes are on the crystal's structure and ground state.", "r²SCAN can give a metal moments that are too large, or that the real one lacks, and can choose the wrong order."], "values": {"anisotropy_constant_MJ_per_m3": 1.09, "anisotropy_energy_meV_per_magnetic_atom": 0.56, "easy_axis": "c", "direction_is_clear_of_the_k_point_error": true, "anisotropy_field_T": 7.1, "magnetic_hardness_parameter": 3.03, "bound_on_the_energy_product_kJ_per_m3": 30, "spin_magnetisation_T": 0.39, "orbital_moments_μB": {"spins along c": {"Mn": 0.021, "Rh": 0.022}, "spins along a": {"Mn": 0.026, "Rh": 0.002}}}, "structure": {"cell": {"a": 4.009, "c": 10.345}, "sites": [["Ca", "2a", 0, 0, 0], ["Mn", "2c", 0, 0.5, 0.25], ["Rh", "2d", 0, 0.5, 0.75], ["Si", "4e", 0, 0, 0.3797]], "relaxed_in": "r²SCAN", "starting_structure": "a calculated one, made by putting other elements into a structure from the Materials Project or the Crystallography Open Database and relaxing it with the learned potential PET-OMat"}, "ground_state": {"method": "r²SCAN", "program": "dft", "energy_above_hull_meV_per_atom": 28, "magnetic_order": "ferromagnetic"}, "notes_on_the_results": {"notes": ["Spin–orbit coupling is added to the collinear state by second variation. In r²SCAN the spin moments within atomic spheres are Ca −0.04, Mn 3.03, Rh −0.06, Si −0.09 μB.", "The easy axis is c. Spins at right angles to it, along a, cost 0.56 meV per magnetic atom more, so K = 1.09 MJ/m³, to within about 0.02 from the k-points and how they are summed.", "In meV per magnetic atom, the energy along a less that along c is made of +0.59 from spin–orbit coupling in second variation with smearing, −0.01 from removing the smearing and −0.02 from the dipolar fields between the atoms (without a sample's shape). Half the change in each element's spin–orbit energy is Ca +0.01, Mn +0.41, Rh +0.17, Si −0.01. That splits what two elements cause together equally between them, and would add up to the first part if second order were exact.", "Orbital moments are means over a site's atoms, projected on orthogonalised (Löwdin) atomic orbitals, in second variation, and positive where parallel to the atom's spin.", "The dipolar part is summed over the spin density of the run without spin–orbit coupling. It leaves out each atom's field on itself, taking an atom to be all the points that lie nearest to it. With touching spheres as the atoms, it would be −0.01 meV per magnetic atom, in place of −0.02.", "In its projected form, r²SCAN sees the spin density only along the direction that is being tested, so a tilt of the spins away from that direction has no exchange field.", "The finest k-mesh has 4,096 points. The directions' energies are summed on it by tetrahedra, which have no smearing but converge more slowly with the k-mesh. The density, the spin and orbital moments and the elements' shares have a Gaussian smearing of 0.1 eV. The PAW data and the cutoff, of 528 eV, are the defaults of the DFT code."]}, "run_times": {"this_property": ["r²SCAN single point (5 atoms, 512 k-points, spin-polarised): 14 s on 4 vCPUs (Intel Xeon).", "NumPy and SciPy, dipolar sum over the spin density: 2 s on 4 vCPUs (Intel Xeon).", "r²SCAN single point with force-theorem magnetic anisotropy, continued from the converged state, 2 runs (5 atoms, 512 k-points, spin-polarised): 35 s and 1.9 min (4,096-point k-mesh for the non-self-consistent bands) on 4 vCPUs (Intel Xeon).", "Together these used 11 vCPU-minutes."]}}